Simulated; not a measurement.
{"formula": "Ba2ScO3F", "space_group": "I4mm", "property": "spin–orbit splittings at the band edges", "method": {"name": "r²SCAN with spin–orbit coupling", "program": "dft", "known_error": "In our tests on 11 semiconductors with no atom heavier than tellurium, r²SCAN's split-off energies were typically 5% under the measured ones (in Carrier and Wei, arXiv:cond-mat/0403409), while its gaps are usually too narrow, and its spin splittings have had only one test against measurement (Sakano et al., arXiv:1205.3005)."}, "notes": ["The bands, and so the gap, were made self-consistent with spin–orbit coupling, with no atom moved.", "Coordinates of k are in the reciprocal axes of the conventional cell.", "The remaining notes are on the crystal's structure and ground state.", "The gap in r²SCAN is typically 20 to 30% too narrow, by our tests."], "values": {"r²SCAN_gap_without_the_coupling_eV": 4.01, "r²SCAN_gap_with_the_coupling_eV": 4.02, "valence_top_at": "zone-boundary point k = (0.5, 0.5, 0.5)", "conduction_bottom_at": "zone-boundary point k = (0, 0, 1)", "valence_spin_splitting_meV": 0, "conduction_spin_splitting_meV": 0, "conduction_spin_splitting_coefficient_α_eV_Å": "under 0.05"}, "structure": {"cell": {"a": 4.148, "c": 13.523}, "sites": [["Ba", "2a", 0, 0, 0], ["Ba", "2a", 0, 0, 0.275], ["Sc", "2a", 0, 0, 0.6258], ["O", "2a", 0, 0, 0.4764], ["O", "4b", 0, 0.5, 0.1447], ["F", "2a", 0, 0, 0.8036]], "relaxed_in": "r²SCAN", "starting_structure": "a calculated one from the Materials Project"}, "ground_state": {"method": "r²SCAN", "program": "dft", "energy_above_hull_meV_per_atom": 0, "magnetic_order": "none"}, "notes_on_the_results": {"notes": ["Without the coupling, neither edge is a threefold level that lies clear of the other bands, so no split-off energy is given.", "Spins at the valence edge: the band's two branches lie within 1 meV of each other. The edge is a valley away from the k-points at which time reversal makes them meet, so it has no linear coefficient.", "Spins at the conduction edge: the band's two branches lie within 1 meV of each other. Near the zone-boundary point k = (0, 0, 1) they have no splitting that is linear in k, or one with a coefficient under 0.05 eV Å."]}, "run_times": {"this_property": ["r²SCAN+SOC single point with band energies (7 atoms, 72 k-points, with a search for the band edges over many further k-points): 11 s on 16 vCPUs (AMD EPYC)."]}}